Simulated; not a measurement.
{"material": "amorphous B₀.₆Zn₀.₄O₁.₃ on 4H-SiC", "family": "amorphous insulators on GaN and silicon carbide", "design": {"channel": "4H-SiC", "host": "B", "guest": "Zn", "share": 0.4, "nitrogen": 0}, "what": "one periodic stack of amorphous B₀.₆Zn₀.₄O₁.₃ and 4H-SiC(0001), with two interfaces", "formula": "Zn21B32C120H24O81Si120", "method": "Quenched from the melt with the learned potential PET-MAD, and partly relaxed in r²SCAN with the channel's inner planes held. The barriers use this stack's line-up, HSE06 edges for the channel, and dielectric-dependent PBE0 edges for the vibrating glass. The channel is two mirrored halves, whose backs are capped with hydrogen and face each other across a gap.", "check_against_measurements": {"summary": "Barriers for holes were compared with 18 photoemission values from three groups, mostly of simple oxides on GaN. A change of insulator within one group's values was 0.63 eV off, against 1.03 eV for predicting no change, but among the metal oxides alone it was hardly better than predicting no change. Barriers for electrons failed the same check (1.6 eV off, no better than no change), and oxynitrides, the interface's own dipole and the other properties are unchecked.", "properties": {"barrier for holes": {"bar": "missed, with an error in a change of 0.63 eV, where 0.5 was allowed and predicting no change gives 1.03", "least_change_taken_as_resolved": "0.65 eV"}}, "failed": {"barrier for electrons": "an error in a change of 1.63 eV, against a bar of 0.50 and 1.60 for predicting no change"}}, "known_limit": "Against 12 measured cases on GaN and SiC, ten of this method's conduction edges were within about 0.8 eV, as often high as low. MgO's was about 3 eV too low, and that of an oxide of Al and Ti 1.5 eV too high. So a change in the barrier for electrons between insulators was no better than predicting none.", "caveats": ["By our own rule, a cell is partly crystallised if its cations' strongest Bragg peak is over half a perfect crystal's. Glassy ones have 0.15 to 0.4 of it, and some lie between.", "The hybrid's gaps of these glasses can miss those of real films by about 2 eV either way. Silica's is 9.9 eV against a measured 8.9 (Afanas'ev and Stesmans, 2000), and MgO's barriers on GaN are 2.3 eV for holes and 0.1 for electrons, against a measured 1.2 and 2.8 (Supardan and colleagues, 2019)."], "quench_ps": 13.8, "partly_crystallised": false, "strongest_bragg_peak_of_the_cations": 0.177, "barriers_ev": {"electrons": 0.945, "holes": 2.793}, "r2scan_gap_at_one_k_point_ev": 2.577, "largest_force_left_ev_angstrom": 0.159, "structure_from_learned_potential": {"lattice_angstrom": [[9.228, 5.328, 0.0], [-9.228, 5.328, 0.0], [0.0, 0.0, 46.839]], "sites_fractional": [["Si", 0.0004, 0.506, 0.5848], ["Si", 0.1739, 0.8397, 0.5849], ["Si", 0.9981, 0.0005, 0.5863], ["Si", 0.1674, 0.3359, 0.5854], ["Si", 0.3328, 0.6687, 0.5861], ["Si", 0.3374, 0.1735, 0.5819], ["Si", 0.4988, 0.5061, 0.585], ["Si", 0.6672, 0.8356, 0.5858], ["Si", 0.4984, 0.9993, 0.5836], ["Si", 0.6593, 0.3341, 0.5855], ["Si", 0.8341, 0.6667, 0.5867], ["Si", 0.8349, 0.1721, 0.5859], ["C", 0.1682, 0.6715, 0.5716], ["C", 0.3358, 0.0048, 0.5705], ["C", 0.1661, 0.168, 0.5717], ["C", 0.3317, 0.502, 0.5715], ["C", 0.5007, 0.8344, 0.5716], ["C", 0.5007, 0.3403, 0.5703], ["C", 0.6691, 0.6703, 0.5723], ["C", 0.8329, 0.0034, 0.5724], ["C", 0.6657, 0.1688, 0.5726], ["C", 0.8294, 0.4991, 0.5722], ["C", 0.0021, 0.8342, 0.573], ["C", 0.001, 0.3369, 0.5722], ["Si", 0.167, 0.6675, 0.5315], ["Si", 0.3334, 0.0003, 0.5306], ["Si", 0.1661, 0.1669, 0.5314], ["Si", 0.3328, 0.5002, 0.5315], ["Si", 0.5002, 0.8331, 0.5315], ["Si", 0.5006, 0.3352, 0.5307], ["Si", 0.6673, 0.6674, 0.5318], ["Si", 0.8331, 0.0005, 0.5319], ["Si", 0.6668, 0.1671, 0.5316], ["Si", 0.8322, 0.4998, 0.5317], ["Si", 0.0001, 0.8331, 0.5321], ["Si", 0.0003, 0.3338, 0.5317], ["C", 0.1667, 0.5, 0.518], ["C", 0.3333, 0.8333, 0.518], ["C", 0.1667, 1.0, 0.518], ["C", 0.3333, 0.3333, 0.518], ["C", 0.5, 0.6667, 0.518], ["C", 0.5, 0.1667, 0.518], ["C", 0.6667, 0.5, 0.518], ["C", 0.8333, 0.8333, 0.518], ["C", 0.6667, 1.0, 0.518], ["C", 0.8333, 0.3333, 0.518], ["C", 0.0, 0.6667, 0.518], ["C", 0.0, 0.1667, 0.518], ["Si", 0.1667, 0.5, 0.4776], ["Si", 0.3333, 0.8333, 0.4776], ["Si", 0.1667, 1.0, 0.4776], ["Si", 0.3333, 0.3333, 0.4776], ["Si", 0.5, 0.6667, 0.4776], ["Si", 0.5, 0.1667, 0.4776], ["Si", 0.6667, 0.5, 0.4776], ["Si", 0.8333, 0.8333, 0.4776], ["Si", 0.6667, 1.0, 0.4776], ["Si", 0.8333, 0.3333, 0.4776], ["Si", 0.0, 0.6667, 0.4776], ["Si", 0.0, 0.1667, 0.4776], ["C", 0.1667, 0.6667, 0.4641], ["C", 0.3333, 0.0, 0.4641], ["C", 0.1667, 0.1667, 0.4641], ["C", 0.3333, 0.5, 0.4641], ["C", 0.5, 0.8333, 0.4641], ["C", 0.5, 0.3333, 0.4641], ["C", 0.6667, 0.6667, 0.4641], ["C", 0.8333, 0.0, 0.4641], ["C", 0.6667, 0.1667, 0.4641], ["C", 0.8333, 0.5, 0.4641], ["C", 0.0, 0.8333, 0.4641], ["C", 0.0, 0.3333, 0.4641], ["Si", 0.1667, 0.6667, 0.4238], ["Si", 0.3333, 0.0, 0.4238], ["Si", 0.1667, 0.1667, 0.4238], ["Si", 0.3333, 0.5, 0.4238], ["Si", 0.5, 0.8333, 0.4238], ["Si", 0.5, 0.3333, 0.4238], ["Si", 0.6667, 0.6667, 0.4238], ["Si", 0.8333, 0.0, 0.4238], ["Si", 0.6667, 0.1667, 0.4238], ["Si", 0.8333, 0.5, 0.4238], ["Si", 0.0, 0.8333, 0.4238], ["Si", 0.0, 0.3333, 0.4238], ["C", 1.0, 0.5, 0.4105], ["C", 0.1667, 0.8333, 0.4105], ["C", 0.0, 0.0, 0.4105], ["C", 0.1667, 0.3333, 0.4105], ["C", 0.3333, 0.6667, 0.4105], ["C", 0.3333, 0.1667, 0.4105], ["C", 0.5, 0.5, 0.4105], ["C", 0.6667, 0.8333, 0.4105], ["C", 0.5, 1.0, 0.4105], ["C", 0.6667, 0.3333, 0.4105], ["C", 0.8333, 0.6667, 0.4105], ["C", 0.8333, 0.1667, 0.4105], ["Si", 1.0, 0.5, 0.3701], ["Si", 0.1667, 0.8333, 0.3701], ["Si", 0.0, 0.0, 0.3701], ["Si", 0.1667, 0.3333, 0.3701], ["Si", 0.3333, 0.6667, 0.3701], ["Si", 0.3333, 0.1667, 0.3701], ["Si", 0.5, 0.5, 0.3701], ["Si", 0.6667, 0.8333, 0.3701], ["Si", 0.5, 1.0, 0.3701], ["Si", 0.6667, 0.3333, 0.3701], ["Si", 0.8333, 0.6667, 0.3701], ["Si", 0.8333, 0.1667, 0.3701], ["C", 0.1667, 0.6667, 0.3566], ["C", 0.3333, 0.0, 0.3566], ["C", 0.1667, 0.1667, 0.3566], ["C", 0.3333, 0.5, 0.3566], ["C", 0.5, 0.8333, 0.3566], ["C", 0.5, 0.3333, 0.3566], ["C", 0.6667, 0.6667, 0.3566], ["C", 0.8333, 0.0, 0.3566], ["C", 0.6667, 0.1667, 0.3566], ["C", 0.8333, 0.5, 0.3566], ["C", 0.0, 0.8333, 0.3566], ["C", 0.0, 0.3333, 0.3566], ["H", 0.1667, 0.6667, 0.3337], ["H", 0.3333, 0.0, 0.3337], ["H", 0.1667, 0.1667, 0.3337], ["H", 0.3333, 0.5, 0.3337], ["H", 0.5, 0.8333, 0.3337], ["H", 0.5, 0.3333, 0.3337], ["H", 0.6667, 0.6667, 0.3337], ["H", 0.8333, 0.0, 0.3337], ["H", 0.6667, 0.1667, 0.3337], ["H", 0.8333, 0.5, 0.3337], ["H", 0.0, 0.8333, 0.3337], ["H", 0.0, 0.3333, 0.3337], ["Si", 0.0064, 0.5091, 0.9998], ["Si", 0.1716, 0.8423, 0.0008], ["Si", 0.9994, 0.0021, 0.0015], ["Si", 0.1687, 0.3354, 0.0024], ["Si", 0.3269, 0.6674, 0.999], ["Si", 0.3315, 0.1613, 0.0007], ["Si", 0.4939, 0.4977, 0.9994], ["Si", 0.6704, 0.837, 0.9996], ["Si", 0.4934, 0.0032, 1.0], ["Si", 0.6726, 0.3319, 0.9983], ["Si", 0.8346, 0.6767, 0.9983], ["Si", 0.8307, 0.1687, 0.0014], ["C", 0.1676, 0.6724, 0.0143], ["C", 0.3331, 0.002, 0.0162], ["C", 0.1671, 0.1679, 0.014], ["C", 0.3329, 0.5038, 0.0139], ["C", 0.4993, 0.8344, 0.011], ["C", 0.5024, 0.3334, 0.0114], ["C", 0.6631, 0.6653, 0.0125], ["C", 0.8337, 0.0036, 0.0144], ["C", 0.6645, 0.1666, 0.0141], ["C", 0.835, 0.5054, 0.0111], ["C", 0.0006, 0.8362, 0.0138], ["C", 0.001, 0.3374, 0.0131], ["Si", 0.167, 0.6679, 0.054], ["Si", 0.3333, 0.0003, 0.0548], ["Si", 0.1667, 0.1662, 0.0542], ["Si", 0.3337, 0.5014, 0.054], ["Si", 0.4997, 0.8334, 0.0528], ["Si", 0.5011, 0.3332, 0.0529], ["Si", 0.6658, 0.666, 0.0532], ["Si", 0.8331, 0.0005, 0.0541], ["Si", 0.6656, 0.1665, 0.0539], ["Si", 0.8335, 0.5015, 0.0528], ["Si", 0.0001, 0.8334, 0.0538], ["Si", 0.0002, 0.3343, 0.0538], ["C", 0.1667, 0.5, 0.0671], ["C", 0.3333, 0.8333, 0.0671], ["C", 0.1667, 1.0, 0.0671], ["C", 0.3333, 0.3333, 0.0671], ["C", 0.5, 0.6667, 0.0671], ["C", 0.5, 0.1667, 0.0671], ["C", 0.6667, 0.5, 0.0671], ["C", 0.8333, 0.8333, 0.0671], ["C", 0.6667, 1.0, 0.0671], ["C", 0.8333, 0.3333, 0.0671], ["C", 0.0, 0.6667, 0.0671], ["C", 0.0, 0.1667, 0.0671], ["Si", 0.1667, 0.5, 0.1075], ["Si", 0.3333, 0.8333, 0.1075], ["Si", 0.1667, 1.0, 0.1075], ["Si", 0.3333, 0.3333, 0.1075], ["Si", 0.5, 0.6667, 0.1075], ["Si", 0.5, 0.1667, 0.1075], ["Si", 0.6667, 0.5, 0.1075], ["Si", 0.8333, 0.8333, 0.1075], ["Si", 0.6667, 1.0, 0.1075], ["Si", 0.8333, 0.3333, 0.1075], ["Si", 0.0, 0.6667, 0.1075], ["Si", 0.0, 0.1667, 0.1075], ["C", 0.1667, 0.6667, 0.121], ["C", 0.3333, 0.0, 0.121], ["C", 0.1667, 0.1667, 0.121], ["C", 0.3333, 0.5, 0.121], ["C", 0.5, 0.8333, 0.121], ["C", 0.5, 0.3333, 0.121], ["C", 0.6667, 0.6667, 0.121], ["C", 0.8333, 0.0, 0.121], ["C", 0.6667, 0.1667, 0.121], ["C", 0.8333, 0.5, 0.121], ["C", 0.0, 0.8333, 0.121], ["C", 0.0, 0.3333, 0.121], ["Si", 0.1667, 0.6667, 0.1613], ["Si", 0.3333, 0.0, 0.1613], ["Si", 0.1667, 0.1667, 0.1613], ["Si", 0.3333, 0.5, 0.1613], ["Si", 0.5, 0.8333, 0.1613], ["Si", 0.5, 0.3333, 0.1613], ["Si", 0.6667, 0.6667, 0.1613], ["Si", 0.8333, 0.0, 0.1613], ["Si", 0.6667, 0.1667, 0.1613], ["Si", 0.8333, 0.5, 0.1613], ["Si", 0.0, 0.8333, 0.1613], ["Si", 0.0, 0.3333, 0.1613], ["C", 1.0, 0.5, 0.1746], ["C", 0.1667, 0.8333, 0.1746], ["C", 0.0, 0.0, 0.1746], ["C", 0.1667, 0.3333, 0.1746], ["C", 0.3333, 0.6667, 0.1746], ["C", 0.3333, 0.1667, 0.1746], ["C", 0.5, 0.5, 0.1746], ["C", 0.6667, 0.8333, 0.1746], ["C", 0.5, 1.0, 0.1746], ["C", 0.6667, 0.3333, 0.1746], ["C", 0.8333, 0.6667, 0.1746], ["C", 0.8333, 0.1667, 0.1746], ["Si", 1.0, 0.5, 0.215], ["Si", 0.1667, 0.8333, 0.215], ["Si", 0.0, 0.0, 0.215], ["Si", 0.1667, 0.3333, 0.215], ["Si", 0.3333, 0.6667, 0.215], ["Si", 0.3333, 0.1667, 0.215], ["Si", 0.5, 0.5, 0.215], ["Si", 0.6667, 0.8333, 0.215], ["Si", 0.5, 1.0, 0.215], ["Si", 0.6667, 0.3333, 0.215], ["Si", 0.8333, 0.6667, 0.215], ["Si", 0.8333, 0.1667, 0.215], ["C", 0.1667, 0.6667, 0.2285], ["C", 0.3333, 0.0, 0.2285], ["C", 0.1667, 0.1667, 0.2285], ["C", 0.3333, 0.5, 0.2285], ["C", 0.5, 0.8333, 0.2285], ["C", 0.5, 0.3333, 0.2285], ["C", 0.6667, 0.6667, 0.2285], ["C", 0.8333, 0.0, 0.2285], ["C", 0.6667, 0.1667, 0.2285], ["C", 0.8333, 0.5, 0.2285], ["C", 0.0, 0.8333, 0.2285], ["C", 0.0, 0.3333, 0.2285], ["H", 0.1667, 0.6667, 0.2513], ["H", 0.3333, 0.0, 0.2513], ["H", 0.1667, 0.1667, 0.2513], ["H", 0.3333, 0.5, 0.2513], ["H", 0.5, 0.8333, 0.2513], ["H", 0.5, 0.3333, 0.2513], ["H", 0.6667, 0.6667, 0.2513], ["H", 0.8333, 0.0, 0.2513], ["H", 0.6667, 0.1667, 0.2513], ["H", 0.8333, 0.5, 0.2513], ["H", 0.0, 0.8333, 0.2513], ["H", 0.0, 0.3333, 0.2513], ["O", 0.981, 0.9907, 0.9663], ["B", 0.4869, 0.2832, 0.6331], ["O", 0.1835, 0.8736, 0.7718], ["O", 0.9819, 0.7979, 0.673], ["O", 0.1546, 0.5807, 0.7657], ["O", 0.1993, 0.868, 0.9666], ["Zn", 0.4519, 0.4206, 0.7763], ["B", 0.0648, 0.7039, 0.9112], ["B", 0.8944, 0.0817, 0.6832], ["O", 0.0004, 0.0063, 0.6205], ["B", 0.1293, 0.5465, 0.687], ["B", 0.1986, 0.2298, 0.8616], ["Zn", 0.9627, 0.3533, 0.644], ["O", 0.6194, 0.3202, 0.6204], ["O", 0.6133, 0.6324, 0.679], ["B", 0.1163, 0.3093, 0.7862], ["B", 0.3288, 0.0035, 0.9556], ["Zn", 0.2569, 0.8189, 0.8044], ["O", 0.4267, 0.9417, 0.8301], ["Zn", 0.9881, 0.6539, 0.6484], ["B", 0.1502, 0.3181, 0.6858], ["B", 0.3459, 0.9402, 0.6331], ["B", 0.5702, 0.2244, 0.7619], ["O", 0.1081, 0.5109, 0.7175], ["O", 0.7573, 0.0515, 0.68], ["Zn", 0.6398, 0.0637, 0.7185], ["B", 0.162, 0.6201, 0.951], ["O", 0.3338, 0.6699, 0.6202], ["O", 0.1904, 0.8827, 0.839], ["O", 0.4789, 0.987, 0.6193], ["O", 0.7871, 0.2135, 0.8321], ["O", 0.7163, 0.3241, 0.7655], ["O", 0.7022, 0.3206, 0.9637], ["O", 0.5854, 0.6097, 0.8973], ["Zn", 0.6314, 0.9992, 0.8303], ["O", 0.0063, 0.2229, 0.6773], ["O", 0.5718, 0.7919, 0.7689], ["B", 0.4572, 0.0262, 0.6811], ["O", 0.3558, 0.1895, 0.6175], ["B", 0.3228, 0.3839, 0.9522], ["O", 0.8258, 0.1826, 0.9666], ["O", 0.1075, 0.0979, 0.862], ["O", 0.9713, 0.6476, 0.7611], ["O", 0.842, 0.8088, 0.8652], ["B", 0.8124, 0.9783, 0.916], ["B", 0.3315, 0.7774, 0.7021], ["O", 0.7678, 0.7517, 0.8169], ["Zn", 0.5958, 0.7831, 0.8869], ["B", 0.8669, 0.2138, 0.9057], ["O", 0.2393, 0.6968, 0.6817], ["Zn", 0.6734, 0.6648, 0.6408], ["O", 0.9902, 0.2613, 0.7774], ["B", 0.6353, 0.6103, 0.7057], ["O", 0.7089, 0.849, 0.9658], ["O", 0.032, 0.5301, 0.965], ["Zn", 0.415, 0.4401, 0.8954], ["O", 0.6492, 0.8411, 0.8474], ["O", 0.2864, 0.0922, 0.7149], ["O", 0.4644, 0.0135, 0.9664], ["O", 0.3145, 0.7368, 0.7304], ["O", 0.3557, 0.9884, 0.6602], ["Zn", 0.0977, 0.1533, 0.9399], ["B", 0.0445, 0.8048, 0.76], ["O", 0.9808, 0.5218, 0.8021], ["O", 0.9989, 0.5013, 0.6724], ["O", 0.4957, 0.5125, 0.6199], ["O", 0.1519, 0.0606, 0.6727], ["O", 0.5265, 0.0929, 0.7494], ["B", 0.6671, 0.9399, 0.7675], ["O", 0.3683, 0.992, 0.8768], ["O", 0.3141, 0.131, 0.9664], ["O", 0.8318, 0.1806, 0.6212], ["B", 0.6537, 0.6327, 0.8041], ["Zn", 0.8349, 0.8882, 0.7311], ["O", 0.5713, 0.1561, 0.6886], ["Zn", 0.8041, 0.2367, 0.7893], ["O", 0.8934, 0.2437, 0.878], ["B", 0.0177, 0.9308, 0.6776], ["O", 0.3382, 0.0151, 0.9253], ["B", 0.0728, 0.52, 0.823], ["O", 0.1892, 0.3326, 0.9671], ["B", 0.0361, 0.5803, 0.7758], ["B", 0.1948, 0.606, 0.7369], ["O", 0.2114, 0.8629, 0.6202], ["B", 0.7538, 0.802, 0.843], ["Zn", 0.5793, 0.3394, 0.6905], ["O", 0.1346, 0.843, 0.8976], ["O", 0.6848, 0.0238, 0.7902], ["Zn", 0.1722, 0.1584, 0.636], ["O", 0.5179, 0.5562, 0.8162], ["O", 0.1624, 0.6689, 0.9241], ["O", 0.6873, 0.957, 0.9061], ["O", 0.9245, 0.1255, 0.9176], ["O", 0.2283, 0.2728, 0.7009], ["O", 0.6719, 0.5789, 0.7794], ["O", 0.4585, 0.2471, 0.7703], ["B", 0.2829, 0.9486, 0.901], ["O", 0.6413, 0.7079, 0.7275], ["O", 0.452, 0.9126, 0.6971], ["Zn", 0.3521, 0.5645, 0.8148], ["O", 0.8008, 0.2686, 0.9221], ["Zn", 0.3196, 0.0507, 0.7519], ["O", 0.9235, 0.6206, 0.909], ["O", 0.4201, 0.5502, 0.753], ["O", 0.2086, 0.4574, 0.6761], ["O", 0.8465, 0.872, 0.9246], ["Zn", 0.3306, 0.5157, 0.6403], ["B", 0.539, 0.6781, 0.75], ["O", 0.4617, 0.3113, 0.6592], ["O", 0.2921, 0.6502, 0.9642], ["Zn", 0.6982, 0.0018, 0.6409], ["Zn", 0.7864, 0.6741, 0.9017], ["O", 0.0209, 0.42, 0.8441], ["O", 0.6606, 0.4998, 0.7155], ["O", 0.1694, 0.3325, 0.6211], ["O", 0.9982, 0.5147, 0.619], ["O", 0.668, 0.8341, 0.621], ["O", 0.2934, 0.3252, 0.9256], ["O", 0.7457, 0.0008, 0.7425], ["O", 0.983, 0.8707, 0.748], ["O", 0.8418, 0.7205, 0.9643], ["Zn", 0.7589, 0.5171, 0.7524], ["B", 0.2259, 0.1418, 0.6976], ["Zn", 0.0444, 0.8882, 0.8612], ["B", 0.8367, 0.848, 0.9553], ["O", 0.4546, 0.4727, 0.9643], ["B", 0.3293, 0.9413, 0.8494], ["B", 0.7734, 0.2565, 0.9509], ["O", 0.8328, 0.6614, 0.6216], ["O", 0.2926, 0.3634, 0.8626], ["B", 0.8936, 0.2917, 0.8509], ["O", 0.2175, 0.6248, 0.8217], ["O", 0.2413, 0.356, 0.7969], ["O", 0.9206, 0.971, 0.692]]}, "structure_after_r2scan": {"lattice_angstrom": [[9.228, 5.328, 0.0], [-9.228, 5.328, 0.0], [0.0, 0.0, 46.839]], "sites_fractional": [["Si", 0.9998, 0.5021, 0.5844], ["Si", 0.1735, 0.836, 0.5848], ["Si", 0.9955, 0.9968, 0.5863], ["Si", 0.1655, 0.3312, 0.5853], ["Si", 0.3318, 0.6644, 0.5861], ["Si", 0.3378, 0.1691, 0.582], ["Si", 0.4981, 0.5, 0.585], ["Si", 0.665, 0.8278, 0.586], ["Si", 0.4977, 0.996, 0.5835], ["Si", 0.6601, 0.33, 0.5848], ["Si", 0.8352, 0.6632, 0.5866], ["Si", 0.8332, 0.1671, 0.5854], ["C", 0.1676, 0.668, 0.5715], ["C", 0.3347, 0.0013, 0.5702], ["C", 0.1653, 0.1638, 0.5723], ["C", 0.3311, 0.4978, 0.5718], ["C", 0.5, 0.8303, 0.5719], ["C", 0.5001, 0.3359, 0.5702], ["C", 0.668, 0.6646, 0.5722], ["C", 0.831, 0.9982, 0.5723], ["C", 0.6656, 0.1653, 0.5723], ["C", 0.8299, 0.4961, 0.572], ["C", 0.0021, 0.8327, 0.5733], ["C", 0.0, 0.3331, 0.572], ["Si", 0.167, 0.6671, 0.5314], ["Si", 0.3332, 0.9998, 0.5306], ["Si", 0.166, 0.166, 0.5314], ["Si", 0.3328, 0.4996, 0.5316], ["Si", 0.5002, 0.8324, 0.5316], ["Si", 0.5005, 0.3345, 0.5307], ["Si", 0.667, 0.6661, 0.5318], ["Si", 0.8325, 0.9994, 0.5318], ["Si", 0.6668, 0.1664, 0.5315], ["Si", 0.8321, 0.4992, 0.5316], ["Si", 0.0003, 0.833, 0.5321], ["Si", 0.0002, 0.3333, 0.5315], ["C", 0.1667, 0.5, 0.518], ["C", 0.3333, 0.8333, 0.518], ["C", 0.1667, 1.0, 0.518], ["C", 0.3333, 0.3333, 0.518], ["C", 0.5, 0.6667, 0.518], ["C", 0.5, 0.1667, 0.518], ["C", 0.6667, 0.5, 0.518], ["C", 0.8333, 0.8333, 0.518], ["C", 0.6667, 1.0, 0.518], ["C", 0.8333, 0.3333, 0.518], ["C", 0.0, 0.6667, 0.518], ["C", 0.0, 0.1667, 0.518], ["Si", 0.1667, 0.5, 0.4776], ["Si", 0.3333, 0.8333, 0.4776], ["Si", 0.1667, 1.0, 0.4776], ["Si", 0.3333, 0.3333, 0.4776], ["Si", 0.5, 0.6667, 0.4776], ["Si", 0.5, 0.1667, 0.4776], ["Si", 0.6667, 0.5, 0.4776], ["Si", 0.8333, 0.8333, 0.4776], ["Si", 0.6667, 1.0, 0.4776], ["Si", 0.8333, 0.3333, 0.4776], ["Si", 0.0, 0.6667, 0.4776], ["Si", 0.0, 0.1667, 0.4776], ["C", 0.1667, 0.6667, 0.4641], ["C", 0.3333, 0.0, 0.4641], ["C", 0.1667, 0.1667, 0.4641], ["C", 0.3333, 0.5, 0.4641], ["C", 0.5, 0.8333, 0.4641], ["C", 0.5, 0.3333, 0.4641], ["C", 0.6667, 0.6667, 0.4641], ["C", 0.8333, 0.0, 0.4641], ["C", 0.6667, 0.1667, 0.4641], ["C", 0.8333, 0.5, 0.4641], ["C", 0.0, 0.8333, 0.4641], ["C", 0.0, 0.3333, 0.4641], ["Si", 0.1667, 0.6667, 0.4238], ["Si", 0.3333, 0.0, 0.4238], ["Si", 0.1667, 0.1667, 0.4238], ["Si", 0.3333, 0.5, 0.4238], ["Si", 0.5, 0.8333, 0.4238], ["Si", 0.5, 0.3333, 0.4238], ["Si", 0.6667, 0.6667, 0.4238], ["Si", 0.8333, 0.0, 0.4238], ["Si", 0.6667, 0.1667, 0.4238], ["Si", 0.8333, 0.5, 0.4238], ["Si", 0.0, 0.8333, 0.4238], ["Si", 0.0, 0.3333, 0.4238], ["C", 1.0, 0.5, 0.4105], ["C", 0.1667, 0.8333, 0.4105], ["C", 0.0, 0.0, 0.4105], ["C", 0.1667, 0.3333, 0.4105], ["C", 0.3333, 0.6667, 0.4105], ["C", 0.3333, 0.1667, 0.4105], ["C", 0.5, 0.5, 0.4105], ["C", 0.6667, 0.8333, 0.4105], ["C", 0.5, 1.0, 0.4105], ["C", 0.6667, 0.3333, 0.4105], ["C", 0.8333, 0.6667, 0.4105], ["C", 0.8333, 0.1667, 0.4105], ["Si", 1.0, 0.5, 0.3701], ["Si", 0.1667, 0.8333, 0.3701], ["Si", 0.0, 0.0, 0.3701], ["Si", 0.1667, 0.3333, 0.3701], ["Si", 0.3333, 0.6667, 0.3701], ["Si", 0.3333, 0.1667, 0.3701], ["Si", 0.5, 0.5, 0.3701], ["Si", 0.6667, 0.8333, 0.3701], ["Si", 0.5, 1.0, 0.3701], ["Si", 0.6667, 0.3333, 0.3701], ["Si", 0.8333, 0.6667, 0.3701], ["Si", 0.8333, 0.1667, 0.3701], ["C", 0.1667, 0.6667, 0.3566], ["C", 0.3333, 0.0, 0.3566], ["C", 0.1667, 0.1667, 0.3566], ["C", 0.3333, 0.5, 0.3566], ["C", 0.5, 0.8333, 0.3566], ["C", 0.5, 0.3333, 0.3566], ["C", 0.6667, 0.6667, 0.3566], ["C", 0.8333, 0.0, 0.3566], ["C", 0.6667, 0.1667, 0.3566], ["C", 0.8333, 0.5, 0.3566], ["C", 0.0, 0.8333, 0.3566], ["C", 0.0, 0.3333, 0.3566], ["H", 0.1667, 0.6667, 0.3337], ["H", 0.3333, 0.0, 0.3337], ["H", 0.1667, 0.1667, 0.3337], ["H", 0.3333, 0.5, 0.3337], ["H", 0.5, 0.8333, 0.3337], ["H", 0.5, 0.3333, 0.3337], ["H", 0.6667, 0.6667, 0.3337], ["H", 0.8333, 0.0, 0.3337], ["H", 0.6667, 0.1667, 0.3337], ["H", 0.8333, 0.5, 0.3337], ["H", 0.0, 0.8333, 0.3337], ["H", 0.0, 0.3333, 0.3337], ["Si", 0.0068, 0.5071, 0.9998], ["Si", 0.1721, 0.8402, 0.0004], ["Si", 0.9988, 0.0001, 0.0013], ["Si", 0.1678, 0.3336, 0.0025], ["Si", 0.3284, 0.6654, 0.9998], ["Si", 0.3318, 0.1594, 0.0003], ["Si", 0.4934, 0.4955, 0.9993], ["Si", 0.6702, 0.8357, 0.9993], ["Si", 0.4942, 0.0016, 0.0001], ["Si", 0.672, 0.3303, 0.9983], ["Si", 0.8345, 0.6747, 0.9981], ["Si", 0.8308, 0.1674, 0.0015], ["C", 0.1679, 0.671, 0.0142], ["C", 0.3332, 0.0005, 0.016], ["C", 0.167, 0.1662, 0.0136], ["C", 0.3329, 0.5014, 0.014], ["C", 0.5, 0.8334, 0.0111], ["C", 0.5022, 0.3319, 0.0112], ["C", 0.6627, 0.6637, 0.0122], ["C", 0.8335, 0.0023, 0.0142], ["C", 0.6647, 0.1653, 0.0141], ["C", 0.8353, 0.5041, 0.0107], ["C", 0.0011, 0.8347, 0.0134], ["C", 0.0008, 0.3356, 0.0132], ["Si", 0.1669, 0.6678, 0.054], ["Si", 0.3332, 0.0, 0.0547], ["Si", 0.1665, 0.1657, 0.054], ["Si", 0.3336, 0.5008, 0.0541], ["Si", 0.5, 0.8332, 0.0529], ["Si", 0.501, 0.3328, 0.0529], ["Si", 0.6655, 0.6655, 0.0531], ["Si", 0.833, 0.0003, 0.054], ["Si", 0.6655, 0.1661, 0.0539], ["Si", 0.8336, 0.5013, 0.0527], ["Si", 0.0004, 0.8332, 0.0536], ["Si", 0.0002, 0.3339, 0.0539], ["C", 0.1667, 0.5, 0.0671], ["C", 0.3333, 0.8333, 0.0671], ["C", 0.1667, 1.0, 0.0671], ["C", 0.3333, 0.3333, 0.0671], ["C", 0.5, 0.6667, 0.0671], ["C", 0.5, 0.1667, 0.0671], ["C", 0.6667, 0.5, 0.0671], ["C", 0.8333, 0.8333, 0.0671], ["C", 0.6667, 1.0, 0.0671], ["C", 0.8333, 0.3333, 0.0671], ["C", 0.0, 0.6667, 0.0671], ["C", 0.0, 0.1667, 0.0671], ["Si", 0.1667, 0.5, 0.1075], ["Si", 0.3333, 0.8333, 0.1075], ["Si", 0.1667, 1.0, 0.1075], ["Si", 0.3333, 0.3333, 0.1075], ["Si", 0.5, 0.6667, 0.1075], ["Si", 0.5, 0.1667, 0.1075], ["Si", 0.6667, 0.5, 0.1075], ["Si", 0.8333, 0.8333, 0.1075], ["Si", 0.6667, 1.0, 0.1075], ["Si", 0.8333, 0.3333, 0.1075], ["Si", 0.0, 0.6667, 0.1075], ["Si", 0.0, 0.1667, 0.1075], ["C", 0.1667, 0.6667, 0.121], ["C", 0.3333, 0.0, 0.121], ["C", 0.1667, 0.1667, 0.121], ["C", 0.3333, 0.5, 0.121], ["C", 0.5, 0.8333, 0.121], ["C", 0.5, 0.3333, 0.121], ["C", 0.6667, 0.6667, 0.121], ["C", 0.8333, 0.0, 0.121], ["C", 0.6667, 0.1667, 0.121], ["C", 0.8333, 0.5, 0.121], ["C", 0.0, 0.8333, 0.121], ["C", 0.0, 0.3333, 0.121], ["Si", 0.1667, 0.6667, 0.1613], ["Si", 0.3333, 0.0, 0.1613], ["Si", 0.1667, 0.1667, 0.1613], ["Si", 0.3333, 0.5, 0.1613], ["Si", 0.5, 0.8333, 0.1613], ["Si", 0.5, 0.3333, 0.1613], ["Si", 0.6667, 0.6667, 0.1613], ["Si", 0.8333, 0.0, 0.1613], ["Si", 0.6667, 0.1667, 0.1613], ["Si", 0.8333, 0.5, 0.1613], ["Si", 0.0, 0.8333, 0.1613], ["Si", 0.0, 0.3333, 0.1613], ["C", 1.0, 0.5, 0.1746], ["C", 0.1667, 0.8333, 0.1746], ["C", 0.0, 0.0, 0.1746], ["C", 0.1667, 0.3333, 0.1746], ["C", 0.3333, 0.6667, 0.1746], ["C", 0.3333, 0.1667, 0.1746], ["C", 0.5, 0.5, 0.1746], ["C", 0.6667, 0.8333, 0.1746], ["C", 0.5, 1.0, 0.1746], ["C", 0.6667, 0.3333, 0.1746], ["C", 0.8333, 0.6667, 0.1746], ["C", 0.8333, 0.1667, 0.1746], ["Si", 1.0, 0.5, 0.215], ["Si", 0.1667, 0.8333, 0.215], ["Si", 0.0, 0.0, 0.215], ["Si", 0.1667, 0.3333, 0.215], ["Si", 0.3333, 0.6667, 0.215], ["Si", 0.3333, 0.1667, 0.215], ["Si", 0.5, 0.5, 0.215], ["Si", 0.6667, 0.8333, 0.215], ["Si", 0.5, 1.0, 0.215], ["Si", 0.6667, 0.3333, 0.215], ["Si", 0.8333, 0.6667, 0.215], ["Si", 0.8333, 0.1667, 0.215], ["C", 0.1667, 0.6667, 0.2285], ["C", 0.3333, 0.0, 0.2285], ["C", 0.1667, 0.1667, 0.2285], ["C", 0.3333, 0.5, 0.2285], ["C", 0.5, 0.8333, 0.2285], ["C", 0.5, 0.3333, 0.2285], ["C", 0.6667, 0.6667, 0.2285], ["C", 0.8333, 0.0, 0.2285], ["C", 0.6667, 0.1667, 0.2285], ["C", 0.8333, 0.5, 0.2285], ["C", 0.0, 0.8333, 0.2285], ["C", 0.0, 0.3333, 0.2285], ["H", 0.1667, 0.6667, 0.2513], ["H", 0.3333, 0.0, 0.2513], ["H", 0.1667, 0.1667, 0.2513], ["H", 0.3333, 0.5, 0.2513], ["H", 0.5, 0.8333, 0.2513], ["H", 0.5, 0.3333, 0.2513], ["H", 0.6667, 0.6667, 0.2513], ["H", 0.8333, 0.0, 0.2513], ["H", 0.6667, 0.1667, 0.2513], ["H", 0.8333, 0.5, 0.2513], ["H", 0.0, 0.8333, 0.2513], ["H", 0.0, 0.3333, 0.2513], ["O", 0.979, 0.9878, 0.9658], ["B", 0.4915, 0.2644, 0.6334], ["O", 0.2224, 0.8253, 0.7721], ["O", 0.0154, 0.7765, 0.6744], ["O", 0.1811, 0.5278, 0.766], ["O", 0.2023, 0.8642, 0.966], ["Zn", 0.4831, 0.3643, 0.777], ["B", 0.0757, 0.6901, 0.9115], ["B", 0.9342, 0.0528, 0.6875], ["O", 0.9893, 0.0053, 0.6215], ["B", 0.1382, 0.5086, 0.6877], ["B", 0.2348, 0.2056, 0.859], ["Zn", 0.9853, 0.3419, 0.6406], ["O", 0.6225, 0.3134, 0.6196], ["O", 0.6537, 0.5872, 0.6792], ["B", 0.1431, 0.2517, 0.7871], ["B", 0.3319, 0.0012, 0.9553], ["Zn", 0.2895, 0.7684, 0.8062], ["O", 0.4487, 0.8953, 0.8331], ["Zn", 0.0065, 0.6371, 0.6482], ["B", 0.1823, 0.2942, 0.6874], ["B", 0.346, 0.919, 0.633], ["B", 0.601, 0.1706, 0.7609], ["O", 0.1155, 0.4678, 0.718], ["O", 0.7961, 0.0088, 0.6811], ["Zn", 0.6655, 0.0074, 0.7154], ["B", 0.168, 0.6118, 0.9516], ["O", 0.3299, 0.6613, 0.6203], ["O", 0.2105, 0.8342, 0.8395], ["O", 0.4743, 0.9846, 0.6182], ["O", 0.8168, 0.1562, 0.8299], ["O", 0.7478, 0.2689, 0.7649], ["O", 0.6995, 0.3167, 0.9636], ["O", 0.6003, 0.5859, 0.8968], ["Zn", 0.6512, 0.9496, 0.8298], ["O", 0.0379, 0.1941, 0.6809], ["O", 0.5974, 0.7286, 0.7684], ["B", 0.4723, 0.9735, 0.6796], ["O", 0.3565, 0.1843, 0.6178], ["B", 0.3192, 0.3793, 0.9523], ["O", 0.8256, 0.1805, 0.9665], ["O", 0.1468, 0.0736, 0.8587], ["O", 0.0043, 0.6027, 0.762], ["O", 0.867, 0.7891, 0.8648], ["B", 0.8107, 0.968, 0.9133], ["B", 0.3496, 0.7293, 0.7025], ["O", 0.7902, 0.6923, 0.8187], ["Zn", 0.6066, 0.7553, 0.8853], ["B", 0.8559, 0.2048, 0.9051], ["O", 0.2454, 0.6592, 0.6832], ["Zn", 0.6742, 0.639, 0.6406], ["O", 0.0212, 0.2069, 0.7762], ["B", 0.6737, 0.559, 0.7053], ["O", 0.708, 0.8474, 0.9653], ["O", 0.036, 0.5258, 0.965], ["Zn", 0.4317, 0.4167, 0.8981], ["O", 0.6556, 0.7796, 0.8449], ["O", 0.322, 0.0677, 0.7139], ["O", 0.4673, 0.012, 0.9663], ["O", 0.3414, 0.6781, 0.7298], ["O", 0.3584, 0.9333, 0.6617], ["Zn", 0.0869, 0.1524, 0.9404], ["B", 0.0812, 0.7592, 0.7611], ["O", 0.0214, 0.4892, 0.8041], ["O", 0.0121, 0.4648, 0.6722], ["O", 0.4929, 0.4993, 0.6203], ["O", 0.1833, 0.0412, 0.6718], ["O", 0.5563, 0.0448, 0.7462], ["B", 0.6847, 0.8771, 0.7666], ["O", 0.3831, 0.9621, 0.8776], ["O", 0.315, 0.1271, 0.9659], ["O", 0.8386, 0.172, 0.6208], ["B", 0.6833, 0.5722, 0.8046], ["Zn", 0.8687, 0.8383, 0.7327], ["O", 0.5919, 0.1022, 0.6853], ["Zn", 0.8297, 0.1698, 0.7865], ["O", 0.878, 0.2412, 0.8776], ["B", 0.0575, 0.9101, 0.6799], ["O", 0.3437, 0.0112, 0.9247], ["B", 0.1097, 0.4717, 0.8238], ["O", 0.1859, 0.3303, 0.9668], ["B", 0.0691, 0.5366, 0.777], ["B", 0.2147, 0.5546, 0.737], ["O", 0.2087, 0.8532, 0.6203], ["B", 0.7705, 0.7538, 0.8426], ["Zn", 0.6028, 0.2858, 0.6887], ["O", 0.1463, 0.8278, 0.8976], ["O", 0.6961, 0.9612, 0.7892], ["Zn", 0.1744, 0.1457, 0.6367], ["O", 0.5453, 0.4877, 0.8153], ["O", 0.1732, 0.6555, 0.924], ["O", 0.6911, 0.9403, 0.8997], ["O", 0.9164, 0.1177, 0.9162], ["O", 0.267, 0.2522, 0.7011], ["O", 0.7104, 0.5254, 0.78], ["O", 0.4897, 0.1909, 0.7707], ["B", 0.2946, 0.9335, 0.9012], ["O", 0.6815, 0.6539, 0.7281], ["O", 0.4703, 0.8618, 0.6966], ["Zn", 0.3763, 0.4863, 0.8236], ["O", 0.7864, 0.254, 0.922], ["Zn", 0.3482, 0.0027, 0.7495], ["O", 0.9346, 0.6067, 0.9097], ["O", 0.4572, 0.4863, 0.751], ["O", 0.2321, 0.4311, 0.6771], ["O", 0.8454, 0.8658, 0.9239], ["Zn", 0.3309, 0.5079, 0.6398], ["B", 0.5724, 0.6171, 0.7494], ["O", 0.4732, 0.2744, 0.6609], ["O", 0.2971, 0.6451, 0.965], ["Zn", 0.7996, 0.9933, 0.6393], ["Zn", 0.8035, 0.6679, 0.9037], ["O", 0.0505, 0.3589, 0.8423], ["O", 0.6973, 0.4461, 0.7142], ["O", 0.1629, 0.3222, 0.6213], ["O", 0.9997, 0.5058, 0.6188], ["O", 0.6706, 0.8164, 0.6211], ["O", 0.2888, 0.3191, 0.9256], ["O", 0.7653, 0.9414, 0.7422], ["O", 0.0243, 0.8317, 0.7497], ["O", 0.8407, 0.7176, 0.9639], ["Zn", 0.7906, 0.4631, 0.7515], ["B", 0.2647, 0.1224, 0.6967], ["Zn", 0.0659, 0.8553, 0.8592], ["B", 0.8351, 0.8453, 0.9551], ["O", 0.4515, 0.4672, 0.9641], ["B", 0.3481, 0.8996, 0.8509], ["B", 0.7673, 0.2495, 0.9511], ["O", 0.8414, 0.658, 0.6213], ["O", 0.3259, 0.3413, 0.8612], ["B", 0.9101, 0.2483, 0.8493], ["O", 0.255, 0.5711, 0.8236], ["O", 0.2646, 0.2961, 0.7992], ["O", 0.9696, 0.9499, 0.6975]]}, "definitions": "The barrier for holes is the channel's valence edge less the insulator's, and that for electrons is the insulator's conduction edge less the channel's. By our own rule, the glass's valence edge passes over one filled level for every 20 anions, which in oxides usually puts it 0.2 to 0.7 eV under the highest, and with nitrogen can put it further. Its conduction edge passes over up to as many empty levels that are spread over fewer than ten atoms.", "run_times": ["r²SCAN and HSE06 on the channel's crystal (8 atoms): 8 s on 16 vCPUs (Intel Xeon).", "melt, quench and vibrations of the glass with PET-MAD, 6 runs (138 atoms): 1,757 to 4,021 s each on 4 vCPUs (AMD EPYC, Intel Xeon).", "r²SCAN relaxation of the glass in the DFT code, 6 runs (138 atoms): 434 to 750 s each on 16 vCPUs (Intel Xeon).", "levels of the glass in the DFT code, once with HSE06 and twice with dielectric-dependent PBE0, 6 runs (138 atoms): 511 to 1,264 s each on 16 vCPUs (Intel Xeon).", "melt and quench of the insulator on the channel with PET-MAD, 10 runs (302 atoms): 878 to 2,136 s each on 16 vCPUs (AMD EPYC, Intel Xeon).", "r²SCAN relaxation of the stack in the DFT code, 10 runs (398 atoms): 203 to 544 s each on 16 vCPUs (Intel Xeon)."]}